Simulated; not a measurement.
{"formula": "PNF2", "space_group": "Cmc2_1", "property": "a calculation that gave no result", "of": {"calculation": "a search for hops in a learned potential", "settings": {"ion": "F", "by": "vacancy"}}, "method": {"name": "a search for hops in a learned potential, for the crystal as relaxed in r²SCAN+rVV10", "program": "UPET 0.3.1, and the DFT code"}, "notes": ["The remaining notes are on the crystal's structure and ground state.", "The gap of a halide in r²SCAN+rVV10 is typically 25 to 35% too narrow, by our tests."], "structure": {"cell": {"a": 8.373, "b": 5.143, "c": 4.907}, "sites": [["P", "4a", 0, 0.144, 0], ["N", "4a", 0, 0.0999, 0.3135], ["F", "8b", 0.1399, 0.3279, 0.9304]], "relaxed_in": "r²SCAN+rVV10", "starting_structure": "a calculated one from the Materials Project"}, "ground_state": {"method": "r²SCAN+rVV10", "program": "dft", "energy_above_hull_meV_per_atom": 0, "magnetic_order": "none"}, "notes_on_the_results": {"notes": ["No barrier is given for F by vacancies, since the search in the learned potential failed to reach the saddle of a hop that may decide the barrier, and a second search, in PET-OMat, gave no sound path either. So DFT had no sound path to calculate. The search ran in the learned potential PET-MAD, in a supercell of 64 atoms that repeats every 9.8 Å, with the crystal's lattice held. The vacancy and its saddles were then relaxed again in a cell of 256 atoms (16.5 Å), whose energies are given. The potential has no notion of charge. Energies are counted from the vacancy's lowest form. The lowest hops are one of 2.34 Å along a, with its saddle at 0.44 eV; one of 3.16 Å in the ab plane, at 0.53 eV; one of 3.17 Å, at 1.01 eV. Of 6 candidate hops, 4 were followed to a saddle, and 1 of those proved to be several hops in a row. As the potential relaxes them, without DFT, the hops that it followed to a saddle cross the crystal in the ab plane at 0.53 eV, which is at best an upper limit. That figure doesn't count as a value. Halfway along, and roughly relaxed by the potential in the smaller cell, one hop whose saddle wasn't reached lies at 0.65 eV. The search broke down there, so that is no result. Its band had its highest image at 1.85 eV when given up, which is no result either. The search was then repeated with PET-OMat as the potential. As the potential relaxes them, without DFT, the hops that it followed to a saddle cross the crystal in the ab plane at 0.49 eV, which is at best an upper limit. That figure doesn't count as a value. Halfway along, and roughly relaxed by the potential in the smaller cell, one hop whose saddle wasn't reached lies at 0.56 eV. The search broke down there, so that is no result. Its band had its highest image at 1.57 eV when given up, which is no result either. Every barrier, place, length and energy here, but the perfect crystal's, comes from structures that the learned potential relaxed and DFT didn't. Fixed settings of the search for hops, unless a run says otherwise: BFGS relaxes the defect's forms to 0.015 eV/Å or for 150 steps, whichever comes first. Each hop is first relaxed halfway along, in up to 5 of the roomiest ways past the atoms in between. Only hops that may bear on a barrier, and a few more, get a band, by one of those ways. Another way gets one only if its middle lies below that band's top, so a lower way can be missed. A band starts with 5 to 9 images between its ends, and has springs of 1 eV/Å² and the improved tangent. FIRE moves it to 0.3 eV/Å or for 25 steps, and then, with its top image climbing and looser limits for the others, to 0.04 eV/Å or for 80 steps. A band that passes a resting place is split there. A top image that hasn't settled is then moved on its own, by BFGS. A hop is given up if its ends relax to other places, if over 0.12 eV/Å is left on its top image, or if an atom jumps over 2.2 Å between images. In a larger cell BFGS relaxes each form and saddle to 0.01 eV/Å or for 110 steps, with a saddle kept from moving along its unstable mode, or along its band if none is found. It counts as lost there if its fastest atom's distance to one of its 4 nearest neighbours changes by over 0.3 Å. Any band still running 120 minutes into the search is stopped, and so is any relaxation at 180 minutes. Fixed settings of the denser bands in PET-MAD: up to 12 hops that still have no saddle, and may decide the easiest path or the barrier that was asked for, get such bands from two starts, and keep the lower. Those have 7 to 35 images between their ends, whatever number the run has set, and springs of 5 eV/Å². FIRE moves them whole for up to 250 steps, and only then do their top images climb, by BFGS. They are given up 220 minutes into the search, and in this potential the search's other two limits on time are 180 minutes longer than usual. Within one search, any second potential only recalculates the energies, with no atom moved, and its figures aren't given here."]}, "run_times": {"this_calculation": ["The learned potential PET-MAD, relaxations and nudged elastic bands for a vacancy's hops, then single points of the smaller cell in PET-OMat (63 atoms, at least 4 paths, minima and saddles relaxed again with 255 atoms): 3.1 h on 16 vCPUs (AMD EPYC).", "The learned potential PET-OMat, relaxations and nudged elastic bands for a vacancy's hops, then single points of the smaller cell in PET-MAD (63 atoms, at least 3 paths, minima and saddles relaxed again with 255 atoms): 90 min on 16 vCPUs (AMD EPYC).", "Together these used 73 vCPU-hours."]}}